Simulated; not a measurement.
{"formula": "Ge5SbTe7", "space_group": "Cm", "property": "electric field gradients and quadrupole couplings", "method": {"name": "r²SCAN+rVV10", "program": "dft", "known_error": "In our tests on 74 crystals, 83 quadrupole couplings of various elements lay typically 10% from the measured ones, and within 25% four times in five, though small ones can be far off."}, "notes": ["The gradients are for atoms at rest. Vzz is the tensor's principal value of largest size. A coupling is the size of eQVzz/h, for the isotope's tabulated quadrupole moment Q (Stone, IAEA, INDC(NDS)-0833, 2021). A site's number counts its element's sites in the structure's order.", "Spin–orbit coupling is left out, which can move the gradients at and beside Sb and Te. In our tests it moved some heavy elements' by next to nothing, and Bi's in Bi₂Se₃ by over half."], "caution": "Some of these results are doubtful; see the notes after them.", "values": {"sites": {"Ge1": {"Vzz_1e21_V_per_m2": -1.6, "asymmetry": 0.12, "isotope": "73Ge", "quadrupole_coupling_size_MHz": 7.57, "highest_NQR_line_MHz": 1.26}, "Ge2": {"Vzz_1e21_V_per_m2": -1.58, "asymmetry": 0.35, "isotope": "73Ge", "quadrupole_coupling_size_MHz": 7.47, "highest_NQR_line_MHz": 1.23}, "Ge3": {"Vzz_1e21_V_per_m2": 1.63, "asymmetry": 0.95, "isotope": "73Ge", "quadrupole_coupling_size_MHz": 7.71, "highest_NQR_line_MHz": 1.19}, "Ge4": {"Vzz_1e21_V_per_m2": 1.24, "asymmetry": 0.57, "isotope": "73Ge", "quadrupole_coupling_size_MHz": 5.89, "highest_NQR_line_MHz": 0.955}, "Ge5": {"Vzz_1e21_V_per_m2": 1.55, "asymmetry": 0.24, "isotope": "73Ge", "quadrupole_coupling_size_MHz": 7.36, "highest_NQR_line_MHz": 1.22}, "Ge6": {"Vzz_1e21_V_per_m2": 2.71, "asymmetry": 0.19, "isotope": "73Ge", "quadrupole_coupling_size_MHz": 12.8, "highest_NQR_line_MHz": 2.13}, "Ge7": {"Vzz_1e21_V_per_m2": 0.96, "asymmetry": 0.98, "isotope": "73Ge", "quadrupole_coupling_size_MHz": 4.56, "highest_NQR_line_MHz": 0.696}, "Ge8": {"Vzz_1e21_V_per_m2": -1.96, "asymmetry": 0.29, "isotope": "73Ge", "quadrupole_coupling_size_MHz": 9.28, "highest_NQR_line_MHz": 1.54}, "Ge9": {"Vzz_1e21_V_per_m2": -1.12, "asymmetry": 0.09, "isotope": "73Ge", "quadrupole_coupling_size_MHz": 5.32, "highest_NQR_line_MHz": 0.887}, "Ge10": {"Vzz_1e21_V_per_m2": 1.32, "asymmetry": 0.59, "isotope": "73Ge", "quadrupole_coupling_size_MHz": 6.25, "highest_NQR_line_MHz": 1.01}, "Sb1": {"Vzz_1e21_V_per_m2": -7.96, "asymmetry": 0.03, "Vzz_axis": "at 82° to its shortest bond (to Te)", "isotope": "121Sb", "quadrupole_coupling_size_MHz": 104, "highest_NQR_line_MHz": 31.3}, "Sb2": {"Vzz_1e21_V_per_m2": -9.25, "asymmetry": 0.66, "Vzz_axis": "at 40° to its shortest bond (to Te)", "isotope": "121Sb", "quadrupole_coupling_size_MHz": 121, "highest_NQR_line_MHz": 34.0}, "Te1": {"Vzz_1e21_V_per_m2": -6.64, "asymmetry": 0.73}, "Te2": {"Vzz_1e21_V_per_m2": -4.69, "asymmetry": 0.59}, "Te3": {"Vzz_1e21_V_per_m2": -11.5, "asymmetry": 0.5}, "Te4": {"Vzz_1e21_V_per_m2": -19.4, "asymmetry": 0.1}, "Te5": {"Vzz_1e21_V_per_m2": -6.98, "asymmetry": 0.29}, "Te6": {"Vzz_1e21_V_per_m2": -7.49, "asymmetry": 0.16}, "Te7": {"Vzz_1e21_V_per_m2": -5.78, "asymmetry": 0.52}, "Te8": {"Vzz_1e21_V_per_m2": 9.15, "asymmetry": 0.63}, "Te9": {"Vzz_1e21_V_per_m2": null}, "Te10": {"Vzz_1e21_V_per_m2": -18.3, "asymmetry": 0.17}, "Te11": {"Vzz_1e21_V_per_m2": 25.7, "asymmetry": 0.23}, "Te12": {"Vzz_1e21_V_per_m2": -23.3, "asymmetry": 0.11}, "Te13": {"Vzz_1e21_V_per_m2": -6.19, "asymmetry": 0.05}, "Te14": {"Vzz_1e21_V_per_m2": -13.2, "asymmetry": 0.18}}}, "structure": {"cell": {"a": 13.986, "b": 4.126, "c": 25.34, "beta": 92.38}, "sites": [["Ge", "2a", 0, 0, 0], ["Ge", "2a", -0.0019, 0, 0.3467], ["Ge", "2a", 0.1555, 0, 0.7847], ["Ge", "2a", 0.1744, 0, 0.5656], ["Ge", "2a", 0.2779, 0, 0.2761], ["Ge", "2a", 0.2804, 0, 0.06], ["Ge", "2a", 0.4405, 0, 0.8441], ["Ge", "2a", 0.4612, 0, 0.497], ["Ge", "2a", 0.7227, 0, 0.4135], ["Ge", "2a", 0.7266, 0, 0.9187], ["Sb", "2a", 0.5396, 0, 0.1708], ["Sb", "2a", 0.889, 0, 0.6428], ["Te", "2a", 0.0838, 0, 0.4603], ["Te", "2a", 0.0984, 0, 0.8892], ["Te", "2a", 0.1897, 0, 0.1688], ["Te", "2a", 0.2535, 0, 0.6732], ["Te", "2a", 0.3516, 0, 0.3879], ["Te", "2a", 0.3769, 0, 0.962], ["Te", "2a", 0.5342, 0, 0.7499], ["Te", "2a", 0.5482, 0, 0.5994], ["Te", "2a", 0.6234, 0, 0.3157], ["Te", "2a", 0.6562, 0, 0.0259], ["Te", "2a", 0.8157, 0, 0.5344], ["Te", "2a", 0.8203, 0, 0.8127], ["Te", "2a", 0.9008, 0, 0.248], ["Te", "2a", 0.9265, 0, 0.1006]], "relaxed_in": "r²SCAN+rVV10", "starting_structure": "a calculated one from the Alexandria database"}, "ground_state": {"method": "r²SCAN+rVV10", "program": "dft", "energy_above_hull_meV_per_atom": 59, "magnetic_order": "none"}, "notes_on_the_results": {"notes": ["In 10²¹ V/m², Vzz comes out as −1.28 (asymmetry 0.86) at Te9. That isn't given as a value, since it changes much with the k-points.", "By Löwdin's projections, Sb1's p orbital along the axis of Vzz holds 1.03 electrons, and the two across it 0.89 each on average; Sb2's p orbital along the axis of Vzz holds 1.00 electrons, and the two across it 0.91 each on average. These counts move charge from anions to cations, so they compare only between sites with like neighbours, and to about 0.03 electron. In our tests an imbalance of under 0.2 electron followed the gradient poorly.", "At Ge1, Ge2, Ge3, Ge4, Ge5, Ge6, Ge7, Ge8, Ge9, Ge10, Te1, Te2, Te3, Te4, Te5, Te6, Te7, Te8, Te10, Te11, Te12, Te13 and Te14, a coarser mesh of k-points may change the gradient by up to a quarter, or by 0.04 × 10²¹ V/m² where it is small.", "Where the asymmetry is near 1, Vzz's sign and axis say little."]}, "run_times": {"this_property": ["r²SCAN+rVV10 single point with electric field gradients, 2 runs (26 atoms): 54 s (80 k-points) and 90 s (150 k-points) on 16 vCPUs (AMD EPYC).", "r²SCAN+rVV10 single point (26 atoms, 144 k-points): 2.6 min on 16 vCPUs (AMD EPYC).", "Together these used 80 vCPU-minutes."]}}